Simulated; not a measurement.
{"formula": "CaSe", "space_group": "Fm-3m", "property": "barrier to an ion's migration", "of": {"ion": "Ca", "charge": 2, "mechanism": "vacancy", "path": "the easiest"}, "method": {"name": "HSE06 in a supercell, on paths from nudged elastic bands in the learned potential PET-MAD", "program": "The DFT code, with UPET 0.3.1 and ASE 3.30 for the paths", "known_error": "In our tests on 21 barriers of charged defects in insulators, nearly all of them vacancies, HSE06 missed the measured one by 0.16 eV on average and was too low in 17, where r²SCAN missed by 0.13 eV."}, "notes": ["The barrier is the least energy, above the lowest form of one isolated vacancy, at which the hops that were found join into an endless path. The energy to make the vacancy, its binding to other defects, and zero-point motion are left out.", "The potential's own figures, the neighbours at the saddle and the size corrections come from structures that the learned potential PET-MAD relaxed and DFT didn't. The potential was trained on r²SCAN, and has no notion of charge.", "Each energy has its own size correction, for the strain between the defect and its periodic copies, which the potential finds in a cell of 324 atoms. By a sum over point charges, the charge's interaction with its copies makes the barrier too high by about 0.8 eV divided by the static permittivity, which wasn't calculated.", "HSE06 samples the supercell's whole zone with one special k-point.", "Fixed settings of the search for hops, unless a run says otherwise: BFGS relaxes the defect's forms to 0.015 eV/Å or for 150 steps, whichever comes first. Each hop is first relaxed halfway along, in up to 5 of the roomiest ways past the atoms in between. Only hops that may bear on a barrier, and a few more, get a band, by one of those ways. Another way gets one only if its middle lies below that band's top, so a lower way can be missed. A band starts with 5 to 9 images between its ends, and has springs of 1 eV/Å² and the improved tangent. FIRE moves it to 0.3 eV/Å or for 25 steps, and then, with its top image climbing and looser limits for the others, to 0.04 eV/Å or for 80 steps. A band that passes a resting place is split there. A top image that hasn't settled is then moved on its own, by BFGS. A hop is given up if its ends relax to other places, if over 0.12 eV/Å is left on its top image, or if an atom jumps over 2.2 Å between images. In a larger cell BFGS relaxes each form and saddle to 0.01 eV/Å or for 110 steps, with a saddle kept from moving along its unstable mode, or along its band if none is found. It counts as lost there if its fastest atom's distance to one of its 4 nearest neighbours changes by over 0.3 Å. Any band still running 120 minutes into the search is stopped, and so is any relaxation at 180 minutes.", "Fixed settings of the denser bands in PET-MAD: up to 12 hops that still have no saddle, and may decide the easiest path or the barrier that was asked for, get such bands from two starts, and keep the lower. Those have 7 to 35 images between their ends, whatever number the run has set, and springs of 5 eV/Å². FIRE moves them whole for up to 250 steps, and only then do their top images climb, by BFGS. They are given up 220 minutes into the search, and in this potential the search's other two limits on time are 180 minutes longer than usual.", "Fixed settings of DFT's correction of a hop: it takes up to 10 quasi-Newton steps, which start from the potential's force constants and move no atom over 0.2 Å. They end once the next is predicted to change the energy by under 0.02 eV, or 0.06 after the last that is allowed, and that change is added. A saddle whose first forces reach 0.15 eV/Å (rms) is also tested by a step off it, if any step is left. HSE06 takes its own such steps after the semilocal functional's, from that one's geometry and force constants wherever it has settled the cell.", "The remaining notes are on the crystal's structure and ground state.", "The gap in r²SCAN+rVV10 is typically 20 to 30% too narrow, by our tests."], "caution": "Some of these results are doubtful; see the notes after them.", "values": {"barrier_eV": 1.74, "path_crosses_the_crystal": "in all three directions", "hops_calculated_in_DFT": [{"between": "two Ca sites", "length_Å": 4.18, "direction": "along ⟨110⟩", "saddle_above_the_lowest_form_eV": 1.74}], "neighbours_of_the_moving_ion": {"at_the_limiting_saddle": "2 Se at 2.62 Å, 4 more Se at 3.40 to 3.44 Å and 4 Ca at 3.69 Å", "nearest_other_atom_there": "Se at 4.70 Å", "nearest_Se_there_had_they_not_moved": "2.09 Å", "nearest_Se_when_it_is_on_its_lattice_site": "6 at 2.95 Å"}, "size_correction_in_the_barrier_eV": -0.1, "by_the_learned_potential_alone": {"barrier_eV": 1.79, "energies_along_the_limiting_hop_without_size_correction_eV": [0.0, 0.32, 0.98, 1.6, 1.89, 1.68, 1.06, 0.34, 0.0], "limiting_hop_bows_by_Å": 0.0}}, "structure": {"cell": {"a": 5.908}, "sites": [["Ca", "4a", 0, 0, 0], ["Se", "4b", 0.5, 0.5, 0.5]], "relaxed_in": "r²SCAN+rVV10", "starting_structure": "a measured one from the Crystallography Open Database"}, "ground_state": {"method": "r²SCAN+rVV10", "program": "dft", "energy_above_hull_meV_per_atom": 0, "magnetic_order": "none"}, "notes_on_the_results": {"notes": ["The supercell has 54 atoms and repeats every 12.5 Å, with the crystal's lattice held. The vacancy is made by removing Ca²⁺, against a uniform background charge, so no polaron goes with it. The lattice is r²SCAN+rVV10's, and HSE06's own could give another barrier. Nothing is added to HSE06 for the dispersion forces that the ground state's method has. The potential has no notion of charge, so its own energies may be those of another charge.", "For the vacancy and the saddle, DFT's energy is that of a structure which the potential relaxed and DFT didn't, since DFT's forces on it were already small.", "For comparison, r²SCAN+rVV10 by the DFT code puts the limiting saddle 1.81 eV above the same form of the vacancy, with the same correction for the cell's size, where HSE06 has 1.74. r²SCAN+rVV10's forces were already small for the vacancy and the saddle, which it left as the potential had relaxed them.", "On the vacancy and the saddle as the potential had relaxed them, HSE06 found forces of 0.04 and 0.04 eV/Å (rms), for which the change from relaxing, under 0.02 eV, was only estimated.", "In the supercell the potential has 1.89 eV for the saddle that limits its own easiest path, and on the same structures, with no atom moved, a second potential, PET-OMat, has 1.75 eV.", "The search follows a limited number of forms and hops, and can miss a lower path. Of 2 candidate hops, 1 was followed to a saddle. The search dropped 1 of the 2 beforehand, for lying over about 5 eV halfway or for sliding to another resting place."]}, "run_times": {"this_property": ["HSE06 single point, 3 runs: from 5 s (2 atoms, 5×5×5 k-mesh) to 60 s (53 atoms, 1 k-point, charged cell) on 16 vCPUs (AMD EPYC), summing to 2.0 min.", "r²SCAN+rVV10 single point, 3 runs: from 4 s (2 atoms, 5×5×5 k-mesh) to 33 s (53 atoms, 1 k-point, charged cell) on 4 vCPUs (AMD EPYC), summing to 67 s.", "The learned potential PET-MAD, relaxations and nudged elastic bands for a vacancy's hops, then single points of the smaller cell in PET-OMat (53 atoms, at least 1 path, minima and saddles relaxed again with 323 atoms): 87 s on 16 vCPUs (AMD EPYC).", "The learned potential PET-MAD, finite-difference Hessian to precondition DFT's steps, 2 runs (53 atoms): 48 to 49 s each on 4 vCPUs (AMD EPYC).", "Together these used 66 vCPU-minutes."]}}